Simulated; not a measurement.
{"formula": "Nb9PdAs7", "space_group": "P-6", "property": "optical response and colour of a metal", "method": {"name": "r²SCAN", "program": "dft", "known_error": "In our tests on 21 metals, its reflectance near 633 nm missed the measured one by 4 percentage points in the median, but by 19 to 28 in copper, TiN and AuAl₂, and in an earlier test by 38 in VN."}, "notes": ["The spectrum is that of independent particles, without local fields or spin–orbit coupling. The free electrons' damping isn't calculated, but taken as 0.1 eV. The transitions between bands are smeared by 0.1 eV, and their lifetimes, which would smooth peaks and dips, are left out.", "A reflectance is a flat surface's at normal incidence, and the colour is that of its mirror reflection in daylight. They and ε are means over polarisations. The film is free-standing and has that mean ε, and the sunlight is AM1.5G. The sphere is far smaller than the wavelength, and a value for a range is a mean over photon energy.", "The lowest plasmon is taken as the first energy at which ε₁ rises through zero with an ε₂ under 2, or under 5 if that zero is sharp. The strongest peak of energy loss can lie far higher. Over 8 eV ε₁ often grazes zero, so the plasmon can be many eV wide, and another zero could have counted. Its energy hasn't been tested against measurement."], "values": {"unscreened_plasma_energy_of_free_electrons_eV": 1.53, "least_unscreened_plasma_energy_over_polarisations_eV": 1.16, "polarisation_of_plasmon_and_onset": "along c", "lowest_plasmon_eV": 20.66, "interband_onset_eV": null, "reflectance_percent": {"450 nm": 47, "550 nm": 49, "633 nm": 53, "650 nm": 54}, "permittivity_at_633_nm": {"ε1": 1.8, "ε2": 21}, "interband_ε2": {"0.5 eV": 86, "0.75 eV": 56, "1 eV": 39, "1.25 eV": 32, "1.5 eV": 27, "2 eV": 20, "3 eV": 15, "5 eV": 11}, "colour_CIELAB": {"L*": 76, "a*": 2, "b*": 3, "C*": 3}, "sunlight_absorbed_by_an_opaque_piece_percent": 44, "daylight_through_a_10_nm_film_percent": 24, "width_of_hyperbolic_range_eV": 0.0, "absorption_of_a_small_sphere_in_water_um2_per_um3": {"400 to 700 nm": 13, "700 to 1350 nm": 4.7}, "mean_interband_ε2_from_800_to_2500_nm": 45}, "structure": {"cell": {"a": 16.726, "c": 3.569}, "sites": [["Nb", "3j", 0.018, 0.4681, 0], ["Nb", "3j", 0.2064, 0.6707, 0], ["Nb", "3j", 0.3624, 0.34, 0], ["Nb", "3j", 0.4056, 0.1601, 0], ["Nb", "3j", 0.5782, 0.3786, 0], ["Nb", "3k", 0.0084, 0.3124, 0.5], ["Nb", "3k", 0.046, 0.1335, 0.5], ["Nb", "3k", 0.1312, 0.7787, 0.5], ["Nb", "3k", 0.2612, 0.1716, 0.5], ["Pd", "3k", 0.18, 0.5181, 0.5], ["As", "1a", 0, 0, 0], ["As", "1d", "1/3", "2/3", 0.5], ["As", "1f", "2/3", "1/3", 0.5], ["As", "3j", 0.0433, 0.8232, 0], ["As", "3j", 0.1396, 0.4005, 0], ["As", "3j", 0.2188, 0.0396, 0], ["As", "3k", 0.0706, 0.5986, 0.5], ["As", "3k", 0.4471, 0.2918, 0.5], ["As", "3k", 0.4902, 0.1122, 0.5]], "relaxed_in": "r²SCAN", "starting_structure": "a measured one from the Crystallography Open Database"}, "ground_state": {"method": "r²SCAN", "program": "dft", "energy_above_hull_meV_per_atom": 36, "magnetic_order": "none"}, "notes_on_the_results": {"notes": ["The free electrons' plasma energy is 1.53 eV (1.2 across c and 2.1 along c). The plasmon is given for light polarised along c, where the crystal conducts best. That polarisation's ε₁ first rises through zero at 1.00 eV, but with an ε₂ of 42 that is too damped to count as a plasmon. The lowest zero that is sharp, or has little loss, is the plasmon at 20.66 eV.", "For light polarised along c, the ε₂ of the transitions between bands is already over 1 at 0.3 eV, the lowest energy that is looked at, so no onset is given. A clear window, in which it stays under 1 just above the plasmon, is looked for only where the plasmon lies under 5 eV.", "The absorption of a small sphere of it in water has no strong, clear peak between 0.5 and 5 eV, but rises to 45 μm² per μm³ by 5 eV. The sphere's plasmon needs ε₁ near −3.5 and a small ε₂.", "From 5.51 eV to 6.53 eV, ε₁ is negative for one polarisation and positive for another, and that is the widest of several such stretches. But to count as hyperbolic it has to be larger in size than ε₂ in both, and no such range is 0.05 eV wide. Within that stretch it comes nearest at 5.84 eV, where ε is 0.91 + 9.8i across c and −1.8 + 11i along c."]}, "run_times": {"this_property": ["r²SCAN single point with independent-particle optics (51 atoms, 108 k-points, 770 bands, k·p interpolation between the k-points): 7.8 min on 16 vCPUs (AMD EPYC)."]}}